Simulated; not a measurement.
{"property": "how strain changes a hop's barrier", "host": "zinc-blende BN", "formula": "BN", "defect": "Ga on a site of B paired with a vacancy of B", "symbol": "Ga_B–v_B", "method": "Plane-wave PAW DFT, in a supercell of 256 sites with one k-point away from Γ, Gaussian smearing of 0.01 eV and no symmetry, at 0 K and without vibrations, dispersion or spin–orbit coupling. The starts are the lowest form and the highest saddle of the lowest path for long-range travel that a search with elastic bands had found in r²SCAN, without strain and with an older build. That path keeps the vacancy within 3.7 Å of the guest. r²SCAN relaxed the atoms to 0.005 eV/Å without strain, and to 0.01 at each strain of the series. The saddle, to twice those forces, came from a minimum-mode search that tested its curvature and order once but not its ends, and was mostly followed by relaxations across that mode and our own Newton steps along it. HSE06 and PBEsol each moved the atoms again, without strain. Each method has its own lattice and elastic constants, and its cutoff's middle is 570 eV in r²SCAN, 510 eV in HSE06 and 510 eV in PBEsol. Each relaxed cell was searched for lower electronic states. A strained one starts from the unstrained structure and magnetic order, so another form may come lower under strain. Dipoles come from the stress less the perfect supercell's, averaged over the defect's own symmetry. Charged formation energies have Kumagai and Oba's correction, with r²SCAN's static permittivity and its slope in the strain. Their dipoles take the band edge's own slope, in place of the program's estimated offset. A barrier is a plain difference of energies.", "known_error": "This kind missed its check against measurements. The main methods missed five measured migration volumes, all small, by 93% of their mean size on average. Only one was in a host with a gap, germanium, where r²SCAN has the right sign but over twice the size. No saddle's anisotropy was checked. A migration volume can depend on the supercell's size, mostly in oxides and Ge. In r²SCAN a larger supercell changed 13 of 77 migration volumes by over 10% and 0.5 Å³, with a median of 19% among those. Ten of them were among the 32 in oxides, and two among the five in Ge.", "definitions": "Strain and stress are positive in tension. The conventional cell's a lies along x and its b in the plane of x and y, and tensors are listed as xx, yy, zz, yz, xz and xy. The elastic dipole is minus the formation energy's slope in the strain, with the atoms' chemical potentials fixed. The relaxation volume is that energy's slope in the pressure, where 1 Å³ is 6.24 meV/GPa. It's the crystal's change of volume at a fixed number of sites. An atom's listed neighbours are only its nearest, and may leave out bonds that are over about a tenth longer. So these volumes and the series leave out the new site that a vacancy's atom may take elsewhere, which its formation volume and enthalpy would include. A charged defect's values depend on where its electrons go, and have the Fermi level tied to the valence band's top unless they name the conduction band. Where a strain splits either edge, dipoles and slopes take its mean. The barrier is the saddle's energy over the lowest form's, which needn't lie beside it, and leaves out the defect's formation. The migration dipole is the saddle's less the mean over the lowest form's orientations, and a positive migration volume means that pressure raises the barrier. Under biaxial strain the crystal is a film on the named plane with a free face, and under uniaxial stress a bar along the named direction with free sides, both by linear elasticity. Slopes are for the printed orientation under each equivalent plane or direction. The series takes at each sign the one that lowers the energy most, as if the defect could turn, and does so for the form and the saddle separately, so it gives the easiest copy of this hop, which needn't be enough for long-range travel. The barrier's slopes hold only while a strain splits the lowest form's orientations by less than kT.", "notes": ["This charge needn't be the stable one at a given Fermi level.", "The series changes the barrier by more than the margin at which the search met another form. No such rival was strained, so at the larger strains this needn't be the barrier to travel."], "host_crystal": {"space_group": "F-43m", "a_b_c_Å": {"r²SCAN": [3.61, 3.61, 3.61], "HSE06": [3.596, 3.596, 3.596], "PBEsol": [3.606, 3.606, 3.606]}, "volume_per_atom_Å3": {"r²SCAN": 5.88, "HSE06": 5.81, "PBEsol": 5.86}, "bulk_modulus_GPa": {"r²SCAN": 390, "HSE06": 404, "PBEsol": 386}, "elastic_constants_in_r²SCAN_GPa": {"C11": 823, "C12": 174, "C44": 467}, "band_gap_eV": {"r²SCAN": 5.0, "HSE06": 5.8, "PBEsol": 4.29}, "gap_under_pressure_meV_per_GPa": {"r²SCAN": 3.3, "HSE06": 3.3, "PBEsol": 2.7}}, "lowest_form": {"charge": -3, "net_spin_μB": 0, "structure_in_r²SCAN": {"point_group_within_0.04_Å": "m", "in_words": "One Ga has 4 N at 1.72 to 1.88 Å, and lies 0.17 Å from a site of B, which in the perfect crystal has 4 neighbours at a mean 1.56 Å. A site of B, which in the perfect crystal has 4 neighbours at a mean 1.56 Å, is empty, with 4 N at 1.64 to 1.73 Å from its middle. The host's other largest moves are N by 0.31 Å.", "nearest_atoms_Å": ["Ga -0.84 -0.84 0.00", "N 0.03 0.03 -1.19", "N 1.82 -0.16 0.99", "N -0.16 1.82 0.99", "N 1.84 1.84 -1.01", "N 0.08 -1.99 1.03", "N -1.99 0.08 1.03", "N -1.96 -1.96 -1.01"]}, "Bader_charges_and_volumes_in_r²SCAN": "Ga +1.72 e and 7.0 Å³; the perfect host's B +2.26 e and 1.5 Å³; the perfect host's N -2.26 e and 10.3 Å³", "elastic_dipole_eV": {"r²SCAN": [29.9, 29.9, 37.6, -2.9, -2.9, -4.8], "HSE06": [30.8, 30.8, 38.7, -3.0, -3.0, -5.1], "PBEsol": [28.5, 28.5, 35.8, -2.8, -2.8, -4.7]}, "relaxation_volume_Å3": {"r²SCAN": 13.3, "HSE06": 13.2, "PBEsol": 12.8}, "relaxation_volume_with_the_Fermi_level_at_the_conduction_band_Å3": {"r²SCAN": 11.7, "HSE06": 11.6, "PBEsol": 11.5}}, "saddle": {"charge": -3, "net_spin_μB": 0, "structure_in_r²SCAN": {"point_group_within_0.04_Å": "1", "in_words": "One Ga has 4 N at 1.76 to 1.84 Å, and lies on a site of B, which in the perfect crystal has 4 neighbours at a mean 1.56 Å. One B lies between the sites, with 1 N at 1.38 Å. A site of B, which in the perfect crystal has 4 neighbours at a mean 1.56 Å, is empty, with 4 N at 1.57 to 1.71 Å from its middle. A site of B, which in the perfect crystal has 4 neighbours at a mean 1.56 Å, is empty, with 4 N at 1.64 to 1.71 Å from its middle. The host's other largest moves are N by 0.31 Å.", "nearest_atoms_Å": ["Ga -0.62 -1.98 0.09", "B 0.21 0.68 -0.25", "N 0.19 0.65 1.14", "N 0.24 -0.93 -1.04", "N -1.58 0.57 -0.90", "N 0.30 2.41 -0.89", "N 2.03 0.77 -0.91", "N -1.68 2.53 1.07", "N 2.08 -1.25 1.08", "N 0.34 -3.09 1.12", "N -1.72 -1.02 1.12", "N -1.71 -3.06 -0.94"]}, "Bader_charges_and_volumes_in_r²SCAN": "Ga +1.72 e and 6.9 Å³; B +2.10 e and 2.1 Å³", "elastic_dipole_eV": {"r²SCAN": [28.0, 25.3, 46.3, -3.7, -1.0, -1.2], "HSE06": [28.6, 25.6, 47.1, -3.9, -1.1, -1.3], "PBEsol": [26.3, 24.0, 44.0, -3.6, -1.0, -1.1]}, "relaxation_volume_Å3": {"r²SCAN": 13.6, "HSE06": 13.4, "PBEsol": 13.0}, "relaxation_volume_with_the_Fermi_level_at_the_conduction_band_Å3": {"r²SCAN": 12.0, "HSE06": 11.8, "PBEsol": 11.7}}, "hop": {"largest_moves_between_its_ends": "B by (1.8, -1.7, 0.0) Å", "barrier_eV": {"r²SCAN": 3.3, "HSE06": 3.33, "PBEsol": 3.06}, "migration_dipole_eV": {"r²SCAN": [-4.5, -7.1, 13.8, -3.7, -1.0, -1.2], "HSE06": [-4.8, -7.7, 13.7, -3.9, -1.1, -1.3], "PBEsol": [-4.5, -6.9, 13.1, -3.6, -1.0, -1.1]}, "migration_volume_Å3": {"r²SCAN": 0.3, "HSE06": 0.2, "PBEsol": 0.2}, "slopes_of_the_barrier": {"meV_per_%_of_biaxial_strain": {"(0 0 1)": {"r²SCAN": 174, "HSE06": 186, "PBEsol": 174}, "(0 1 0)": {"r²SCAN": -123, "HSE06": -124, "PBEsol": -118}, "(1 0 0)": {"r²SCAN": -86, "HSE06": -81, "PBEsol": -83}}, "meV_per_%_of_strain_under_uniaxial_stress": {"[1 1 0]": {"r²SCAN": 100, "HSE06": 106, "PBEsol": 100}, "[1 -1 0]": {"r²SCAN": 76, "HSE06": 81, "PBEsol": 77}, "[1 0 -1]": {"r²SCAN": -72, "HSE06": -73, "PBEsol": -70}, "[0 1 1]": {"r²SCAN": -6, "HSE06": -2, "PBEsol": -7}, "[0 1 -1]": {"r²SCAN": -80, "HSE06": -80, "PBEsol": -78}, "[1 0 1]": {"r²SCAN": -52, "HSE06": -52, "PBEsol": -49}}}, "classical_rates_with_an_assumed_prefactor_of_1e13_per_s": {"at_400_°C": {"log10_of_hops_per_s": {"r²SCAN": -11.7, "HSE06": -11.9, "PBEsol": -9.9}, "factor_at_1_GPa_of_pressure": {"r²SCAN": 0.97, "HSE06": 0.98, "PBEsol": 0.97}, "range_of_the_methods_in_decades": 2.0}}}, "agreement_of_the_methods": "Each of the defect's volumes and slopes has 3 methods. Of the 12 that aren't close to zero, they agree on every sign, and their range is a median 5% of the largest size.", "series_in_r²SCAN": {"hydrostatic_pressure": {"volume_change_%": [-1.5, 0.0, 1.5], "pressure_GPa": [6.04, 0.0, -5.69], "lowest_form": {"mean_distance_from_Ga_to_its_4_nearest_N_Å": [1.79, 1.798, 1.806], "mean_distance_from_an_empty_site_of_B_to_its_neighbours_Å": [1.684, 1.7, 1.716]}, "saddle": {"mean_distance_from_Ga_to_its_4_nearest_N_Å": [1.788, 1.796, 1.804], "mean_distance_from_an_empty_site_of_B_to_its_neighbours_less_any_that_has_left_its_site_Å": [1.647, 1.659, 1.672]}, "barrier_eV": [3.312, 3.301, 3.29]}, "biaxial_strain_on_(0 0 1)_unless_another_is_named": {"strain_%": [-2.0, -1.0, 0.0, 1.0, 2.0], "stress_GPa": [-19.91, -9.59, 0.0, 8.9, 17.17], "volume_change_per_unit_strain": 1.58, "lowest_form": {"plane": ["(0 0 1)", "(0 0 1)", null, "(0 1 0)", "(0 1 0)"], "mean_distance_from_Ga_to_its_4_nearest_N_Å": [1.786, 1.792, 1.798, 1.807, 1.816], "mean_distance_from_an_empty_site_of_B_to_its_neighbours_Å": [1.673, 1.686, 1.7, 1.718, 1.736]}, "saddle": {"plane": ["(0 0 1)", "(0 0 1)", null, "(0 1 0)", "(0 1 0)"], "mean_distance_from_Ga_to_its_4_nearest_N_Å": [1.781, 1.789, 1.796, 1.805, 1.814], "mean_distance_from_an_empty_site_of_B_to_its_neighbours_less_any_that_has_left_its_site_Å": [1.635, 1.647, 1.659, 1.673, 1.688]}, "barrier_eV": [3.095, 3.199, 3.301, 3.204, 3.086]}, "uniaxial_stress_along_[1 1 0]_unless_another_is_named": {"strain_%": [-1.0, 0.0, 1.0], "stress_GPa": [-9.6, 0.0, 8.99], "volume_change_per_unit_strain": 0.79, "lowest_form": {"direction": ["[1 1 0]", null, "[1 0 -1]"], "mean_distance_from_Ga_to_its_4_nearest_N_Å": [1.796, 1.798, 1.803], "mean_distance_from_an_empty_site_of_B_to_its_neighbours_Å": [1.696, 1.7, 1.709]}, "saddle": {"direction": ["[1 1 0]", null, "[0 1 -1]"], "mean_distance_from_Ga_to_its_4_nearest_N_Å": [1.793, 1.796, 1.801], "mean_distance_from_an_empty_site_of_B_to_its_neighbours_less_any_that_has_left_its_site_Å": [1.653, 1.659, 1.667]}, "barrier_eV": [3.287, 3.301, 3.263]}}, "run_times": ["r²SCAN relaxation and search for lower states of the perfect supercell, in the DFT code (256 atoms): 100 s on 8 vCPUs (AMD EPYC).", "r²SCAN relaxation and search for lower states, in the DFT code (255 atoms): 288 s on 8 vCPUs (AMD EPYC).", "r²SCAN relaxations and searches for lower states under strain of the perfect supercell, in the DFT code, 6 runs (256 atoms): 153 to 380 s each on 8 vCPUs (AMD EPYC).", "r²SCAN relaxations and searches for lower states under strain, in the DFT code (255 atoms): 1,039 s on 8 vCPUs (Intel Xeon).", "r²SCAN saddle search and search for lower states, in the DFT code (255 atoms): 823 s on 8 vCPUs (AMD EPYC).", "r²SCAN saddle searches and searches for lower states under strain, in the DFT code (255 atoms): 1,302 s on 8 vCPUs (Intel Xeon).", "HSE06 relaxation and search for lower states of the perfect supercell, in the DFT code (256 atoms): 29 s on one H200.", "HSE06 relaxation and search for lower states, in the DFT code (255 atoms): 30 s on one H100.", "HSE06 saddle search and search for lower states, in the DFT code (255 atoms): 32 s on one H100.", "PBEsol relaxation and search for lower states of the perfect supercell, in the DFT code (256 atoms): 63 s on 8 vCPUs (AMD EPYC).", "PBEsol relaxation and search for lower states, in the DFT code (255 atoms): 98 s on 8 vCPUs (Intel Xeon).", "PBEsol saddle search and search for lower states, in the DFT code (255 atoms): 95 s on 8 vCPUs (Intel Xeon)."]}